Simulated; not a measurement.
{"formula": "BaIr2Sn2", "space_group": "I4/mmm", "property": "Mössbauer parameters", "of": {"nucleus": "193Ir"}, "method": {"name": "r²SCAN", "program": "dft", "known_error": "These runs use's own PAW data, which differ from the ground state's."}, "notes": ["Spin–orbit coupling is left out, which can move the gradients at and beside Ir and Sn. In our tests it moved some heavy elements' by next to nothing, and Bi's in Bi₂Se₃ by over half."], "caution": "Some of these results are doubtful; see the notes after them.", "values": {"sites": {"Ir": {"isomer_shift_mm_per_s": -0.99, "quadrupole_splitting_mm_per_s": -0.14}}}, "structure": {"cell": {"a": 4.471, "c": 12.03}, "sites": [["Ba", "2a", 0, 0, 0], ["Ir", "4d", 0, 0.5, 0.25], ["Sn", "4e", 0, 0, 0.3636]], "relaxed_in": "r²SCAN", "starting_structure": "a calculated one from the Alexandria database"}, "ground_state": {"method": "r²SCAN", "program": "dft", "energy_above_hull_meV_per_atom": 27, "magnetic_order": "none"}, "notes_on_the_results": {"notes": ["The parameters are for atoms at rest. Velocities are for the γ ray of 73 keV. The splitting has the sign of eQVzz, for the ground level's tabulated quadrupole moment Q of +751 mb (Stone, IAEA, INDC(NDS)-0833, 2021).", "At Ir, a coarser mesh of k-points changes the quadrupole splitting by 0.04 mm/s.", "So its gradient, in 10²¹ V/m², isn't given as a value: Vzz = −0.92 along c and η = 0.", "By Löwdin's projections in the DFT code, Ir's d orbitals hold 8.18 electrons, and dxy + dx²−y² − (dxz + dyz)/2 − dz² is −0.18, with z along the axis of Vzz. These counts move charge from anions to cations, so they compare only between sites with like neighbours, and to about 0.03 electron. A positive imbalance makes Vzz more positive, but uneven p orbitals, which aren't counted, often outweigh it.", "The isomer shift is against Ir metal, from the density at the nucleus by a straight line that is fitted to the measured shifts of 7 sites. So few sites make the known error itself unsure, and five of them are complex ions, which we calculated in salts of our own choice.", "The remaining notes are on the crystal's structure and ground state.", "Another structure of this formula, one from OQMD in space group P4/nmm, lies 13 meV per atom below the crystal."]}, "run_times": {"this_property": ["r²SCAN single point with electric field gradients (5 atoms, 3,888 k-points): 51 s on 4 vCPUs (Intel Xeon).", "r²SCAN single point with electric field gradients on a coarser k-mesh as a check (5 atoms, 1,600 k-points): 23 s on 4 vCPUs (Intel Xeon).", "r²SCAN single point (5 atoms, 864 k-points): 18 s on 4 vCPUs (AMD EPYC).", "Together these used 6.1 vCPU-minutes."]}}